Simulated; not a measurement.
{"material": "amorphous Ge₅₀Te₅₀", "family": "selector and phase-change alloys", "design": {"base": "Ge", "second": "Te", "second_percent": 50, "third": null, "third_percent": 0, "fourth": null, "fourth_percent": 0}, "nominal_atomic_percent": {"Ge": 50.0, "Te": 50.0}, "method": "One cell of this glass, which learned potentials quenched from the melt and DFT then relaxed. One cell's values scatter about the glass's. The melts were cooled under a load, which was chosen to bring six trial glasses near their measured densities. So fast a quench leaves more disorder than a real glass has, and the composition may really crystallise or unmix. VASP then calculated the cells in r²SCAN+rVV10 at one k-point, without spin. A cell counts as relaxed if no force is over 0.15 eV/Å. A learned potential proposes how the ions follow a strain or a field, and directions in which it slides are pinned. That can leave one cell's modulus a fifth too high. The moduli are Voigt's averages, an upper bound. Neighbours are counted within 0.4 Å of the sum of their covalent radii but not across four-membered rings, and their means are over the atoms. The mean bond length averages each kind of bond's median. The formation energy is from the elements' crystals and molecules, whose runs had their own cutoff and k-meshes, with no correction. The electrons' responses are plain r²SCAN's. The spectrum is of independent electrons on a finer mesh, with the empty bands raised by HSE06's shift. Tauc's line is fitted where α is 100,000 to 400,000 per cm. The index is at 1550 nm, from that spectrum alone. The index leaves out the defects' absorption, below the Tauc gap or under 0.25 eV in r²SCAN. A nearly gapless cell's index can be a fifth from the others'.", "check_against_measurements": {"summary": "Against measurements on chalcogenide films and glasses, this method's mean error, and its root-mean-square error in a change, were: density 3% low and 4% (32 cases, and 1 with no value); Young's modulus 14% low and 20% (32 cases); index 7% high and 11% (18 cases); dielectric constant κ 4% high and 24% (8 cases, and 2 with no value); Tauc gap 22% low and 29% (27 cases). Over amorphous materials of all sorts, they were 1% high and 2% for 50 bond lengths, and 1% high and 13% for 53 coordination numbers. Between like materials the Tauc gap did no better than predicting no change. There were too few cases to judge dielectric constant κ. No formation energy or thermal conductivity was compared.", "properties": {"density": {"bar": "met", "least_change_taken_as_resolved": "10%"}, "Young's modulus": {"bar": "missed, with an error in a change of 20%, against a bar of 13% and 44% for predicting no change", "least_change_taken_as_resolved": "22%"}, "refractive index": {"bar": "missed, with an error in a change of 11%, against a bar of 3.5% and 22% for predicting no change", "least_change_taken_as_resolved": "13%"}, "mean bond length": {"bar": "missed, with an error in a change of 2.7% among films, against a bar of 2% and 22% for predicting no change", "least_change_taken_as_resolved": "4%"}, "mean coordination number": {"bar": "missed, with an error in a change of 13% (15% among films), against a bar of 10% and 69% for predicting no change", "least_change_taken_as_resolved": "17%"}}, "failed": {"Tauc gap, between like materials": "an error in a change of 29%, against a bar of 9% and 24% for predicting no change"}}, "doubts": ["Its gap in r²SCAN is under 0.25 eV on the spectrum's finer mesh, and defect levels often inflate such a cell's ε∞, which here is 18.7."], "atoms_in_the_cell": {"Ge": 50, "Te": 50}, "density_g_per_cm3": 5.441, "youngs_modulus_gpa": 26.48, "mean_coordination": 3.06, "mean_bond_length_angstrom": 2.682, "formation_energy_ev_per_atom": 0.063, "static_dielectric_constant": 32.201, "refractive_index": 4.594, "tauc_gap_ev": 0.485, "bulk_modulus_gpa": 20.002, "shear_modulus_gpa": 10.349, "electronic_dielectric_constant": 18.665, "hse06_gap_between_levels_at_gamma_ev": 0.377, "failures": [], "structure_from_the_learned_potential": {"cubic_cell_side_angstrom": 14.435, "positions_angstrom": {"Ge": [[4.518, 5.673, 2.186], [12.221, 7.305, 2.375], [3.798, 0.81, 3.954], [5.076, 8.655, 11.499], [4.351, 11.819, 13.167], [3.445, 5.207, 10.366], [10.105, 11.634, 2.989], [9.743, 5.097, 6.079], [4.247, 2.645, 13.828], [0.901, 12.026, 5.259], [1.443, 2.187, 6.854], [1.044, 2.634, 10.469], [5.854, 10.166, 0.106], [11.111, 5.654, 4.066], [0.325, 11.291, 12.115], [10.292, 12.105, 8.23], [3.953, 1.996, 7.517], [12.268, 13.147, 7.354], [1.823, 10.524, 3.508], [9.007, 11.438, 6.281], [13.844, 11.199, 7.305], [4.313, 10.204, 4.025], [0.004, 7.159, 10.583], [11.788, 3.9, 0.434], [1.893, 8.489, 0.378], [7.097, 8.657, 5.179], [12.975, 1.718, 3.508], [12.722, 5.32, 9.965], [14.288, 4.023, 3.745], [1.597, 0.049, 0.937], [11.381, 4.421, 7.942], [2.135, 8.873, 6.499], [4.05, 3.171, 3.122], [12.466, 12.982, 0.688], [8.392, 12.562, 0.139], [1.492, 8.521, 8.933], [11.37, 1.231, 10.963], [11.381, 10.439, 11.739], [12.657, 0.63, 8.816], [11.712, 14.119, 5.056], [10.748, 10.042, 9.402], [3.142, 1.905, 11.689], [7.863, 11.368, 11.003], [8.976, 8.393, 1.647], [9.135, 4.466, 11.412], [6.128, 3.605, 4.792], [7.332, 4.522, 8.338], [8.002, 4.173, 1.046], [9.301, 10.704, 13.149], [5.593, 0.869, 0.528]], "Te": [[1.359, 4.503, 8.651], [10.595, 6.498, 0.415], [4.927, 4.507, 7.17], [3.177, 11.355, 6.548], [8.35, 9.133, 9.716], [2.193, 2.76, 0.962], [4.18, 13.569, 1.94], [6.583, 10.797, 6.745], [0.996, 10.978, 1.107], [2.165, 14.082, 12.702], [12.599, 2.407, 6.861], [4.407, 8.515, 1.54], [9.041, 13.665, 4.92], [0.817, 0.359, 9.141], [13.192, 3.212, 11.703], [12.729, 12.228, 3.517], [4.208, 7.793, 5.281], [9.72, 2.827, 9.426], [14.125, 5.511, 1.582], [4.852, 1.126, 9.866], [10.741, 3.267, 2.897], [7.209, 1.832, 2.267], [1.644, 5.92, 12.271], [10.725, 6.499, 11.167], [8.454, 2.824, 5.821], [11.053, 10.055, 0.901], [6.73, 13.928, 13.071], [8.635, 13.499, 9.606], [4.018, 7.649, 9.229], [5.22, 11.266, 10.629], [13.315, 1.222, 0.799], [6.733, 5.271, 10.865], [8.22, 6.906, 7.181], [2.752, 9.593, 12.518], [5.354, 0.314, 5.989], [6.888, 5.814, 3.452], [7.17, 11.35, 2.098], [7.806, 8.562, 13.57], [12.476, 8.841, 7.922], [10.119, 14.226, 1.036], [0.333, 8.682, 4.598], [12.412, 12.807, 11.943], [2.239, 4.212, 4.841], [1.293, 0.24, 4.631], [5.564, 4.908, 14.201], [1.156, 11.15, 9.481], [9.976, 9.503, 4.802], [9.377, 2.785, 13.384], [13.397, 8.863, 12.489], [13.277, 5.633, 5.574]]}}, "structure_relaxed_by_dft": {"cubic_cell_side_angstrom": 14.511, "positions_angstrom": {"Ge": [[4.405, 5.617, 2.019], [12.095, 7.317, 2.291], [3.826, 0.859, 3.862], [4.755, 8.709, 11.946], [4.334, 12.126, 13.364], [3.478, 5.329, 10.629], [10.241, 11.842, 3.056], [9.958, 4.911, 6.013], [4.19, 2.677, 13.759], [0.722, 11.562, 5.321], [1.504, 2.38, 6.568], [1.193, 2.709, 10.268], [5.66, 10.342, 0.297], [11.236, 5.603, 3.988], [0.061, 11.489, 12.257], [10.202, 11.935, 8.553], [4.008, 2.133, 7.376], [12.275, 12.936, 7.909], [2.469, 10.65, 3.2], [9.095, 11.399, 6.439], [13.809, 11.041, 7.544], [4.902, 10.701, 4.883], [0.035, 7.209, 10.869], [11.75, 4.01, 0.215], [1.544, 8.754, 0.478], [7.472, 8.442, 5.442], [13.285, 1.719, 3.119], [12.926, 5.542, 9.718], [14.449, 4.061, 3.505], [1.471, 0.132, 0.749], [11.817, 4.08, 7.593], [2.381, 8.878, 6.64], [4.145, 3.209, 3.028], [12.46, 13.291, 0.4], [8.39, 12.631, 0.139], [1.471, 8.49, 9.082], [11.796, 1.442, 10.927], [11.255, 10.281, 11.928], [12.875, 0.683, 8.707], [11.649, 13.772, 5.651], [10.666, 9.796, 9.604], [3.187, 1.917, 11.584], [7.808, 11.162, 11.185], [8.853, 8.532, 1.911], [9.336, 4.355, 11.35], [6.147, 3.773, 4.716], [7.466, 4.351, 8.354], [7.898, 4.276, 0.854], [9.217, 10.601, 13.398], [5.547, 0.9, 0.39]], "Te": [[1.63, 4.723, 8.657], [10.245, 6.473, 0.517], [5.059, 4.65, 7.115], [3.151, 11.439, 6.849], [8.282, 8.846, 9.939], [2.151, 2.867, 0.837], [4.069, 13.686, 1.814], [6.698, 10.538, 7.037], [0.694, 11.28, 1.281], [2.069, 14.207, 12.594], [12.516, 1.746, 6.204], [4.072, 8.692, 1.711], [9.053, 13.748, 5.31], [0.963, 0.451, 8.928], [13.505, 3.52, 11.498], [12.832, 12.646, 3.581], [4.602, 7.956, 5.428], [9.906, 2.67, 9.373], [14.142, 5.682, 1.413], [4.951, 1.273, 9.732], [10.928, 3.226, 2.717], [7.119, 1.919, 2.14], [1.771, 6.16, 12.558], [11.068, 6.316, 11.483], [8.46, 2.805, 5.622], [10.994, 10.105, 1.063], [6.803, 14.064, 13.071], [8.414, 13.312, 9.739], [4.044, 7.794, 9.496], [5.173, 11.231, 10.882], [13.376, 1.418, 0.294], [6.969, 5.257, 10.836], [8.575, 6.717, 7.325], [2.548, 9.979, 12.808], [5.448, 0.439, 5.884], [6.812, 5.954, 3.228], [7.145, 11.514, 2.204], [7.536, 8.57, 13.958], [12.493, 8.708, 8.075], [10.072, 14.291, 1.18], [0.755, 8.86, 4.506], [11.976, 12.793, 11.999], [2.32, 4.417, 4.666], [1.423, 0.349, 4.691], [5.41, 4.983, 14.037], [0.989, 11.137, 9.638], [10.152, 9.581, 4.891], [9.409, 2.747, 13.423], [13.429, 8.947, 12.752], [13.428, 5.494, 5.489]]}}, "run_times": ["melt and quench on a learned NEP in LAMMPS, and an anneal on PET-MAD-S 1.6, 6 runs (100 atoms): 728 to 1,445 s each on 4 vCPUs (AMD EPYC, Intel Xeon).", "r²SCAN+rVV10 relaxation in VASP, 6 runs (100 atoms): 580 to 1,070 s each on 16 vCPUs (AMD EPYC, Intel Xeon).", "r²SCAN response to a field in VASP, 2 runs (100 atoms): 2,903 to 3,787 s each on 16 vCPUs (AMD EPYC).", "r²SCAN+rVV10 force constants in VASP, 2 runs (100 atoms): 477 to 485 s each on 16 vCPUs (AMD EPYC, Intel Xeon).", "r²SCAN+rVV10 elastic constants in VASP, 6 runs (100 atoms): 904 to 1,262 s each on 16 vCPUs (AMD EPYC).", "HSE06 levels in VASP, 4 runs (100 atoms): 164 to 262 s each on 16 vCPUs (AMD EPYC, Intel Xeon).", "r²SCAN optical spectrum in VASP, 4 runs (100 atoms): 359 to 683 s each on 16 vCPUs (AMD EPYC).", "r²SCAN response to a field in VASP, with no result, 2 runs: 55 to 147 s each on 16 vCPUs (AMD EPYC, Intel Xeon)."]}